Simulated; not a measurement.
{"formula": "C14H13N3O8", "space_group": "P-1", "property": "relaxed structure and formation energy", "method": {"name": "r²SCAN+rVV10", "program": "dft", "known_error": "On molecular and organic crystals with hydrogen in our tests, none with a Hubbard U, it put 14 formation energies 0.1 eV per atom below their measured enthalpies, and made volumes 5% too small, on average. Its competing phases and elements may have used any of our builds. Put on one zero, their energies agreed within 0.13 meV per atom in nine of ten, but about one magnetic run in fifty ended in another state."}, "notes": ["The hull is built from a list of measured and predicted phases of these elements, in the same method. Most of those were relaxed by a learned potential and then loosely by DFT, which in a few left the potential's cell as it was.", "The formation energy leaves out zero-point energy, which matters with so much hydrogen, and in our tests those of compounds rich in N–H bonds lay 0.06 to 0.19 eV per atom below their measured enthalpies.", "The cohesive energy is relative to free atoms, and not to free molecules.", "An organic compound can lie far above the hull and still keep, since its bonds change only over high barriers.", "The groups are judged by their atoms' distances, and leave out bonds to metals.", "A label such as C1 counts that element's sites, in the structure's order.", "The formation energy is relative to graphite, H₂ molecules, O₂ molecules and N₂ molecules.", "Our list of phases has no other structure of this formula, so none was compared."], "caution": "Some of these results are doubtful; see the notes after them.", "values": {"formation_energy_eV_per_atom": -0.364, "energy_above_hull_meV_per_atom": 308, "cohesive_energy_eV_per_atom": 4.98, "band_gap_eV": 1.65, "gap_is_direct": false, "least_direct_gap_eV": 1.67, "density_g_per_cm3": 1.75, "volume_Å3_per_atom": 8.75, "magnetic_order": "none", "covalent_groups_of_non_metals_per_formula_unit": {"C14H11N3O7": 1, "H2O": 1}, "dimensions_of_bonding": 0, "is_polar": false, "nearest_neighbours_Å": {"H–O": 0.97, "H–N": 1.02, "C–H": 1.08, "O–N": 1.23, "C–O": 1.24, "C–N": 1.29, "C–C": 1.38}, "neighbours": {"C1, C5, C6, C9 and C13": "1 H at 1.08 Å and 2 C at 1.38 to 1.40 Å (C–C–C 119 to 121°)", "C2, C4, C8 and C12": "1 O at 1.33 to 1.36 Å and 2 C at 1.38 to 1.42 Å", "C3": "2 C at 1.39 and 1.40 Å and 1 N at 1.43 Å", "C7 and C10": "3 C at 1.39 to 1.47 Å", "C11": "1 H at 1.09 Å, 1 N at 1.29 Å and 1 C at 1.44 Å (N–C–C 119°)", "C14": "1 O at 1.24 Å, 1 N at 1.37 Å and 1 C at 1.47 Å", "H1, H2, H3, H5, H8 and H10": "1 C at 1.08 to 1.09 Å", "H4 and H7": "1 O at 0.98 to 1.02 Å, facing 1 O at 1.58 to 1.69 Å (O–H···O 165 to 173°)", "H6 and H11": "1 O at 0.97 to 0.98 Å, facing 1 O at 1.93 to 1.99 Å (O–H···O 136 to 155°)", "H9": "1 O at 0.97 Å, facing 1 O at 2.01 Å (O–H···O 164°)", "H12": "1 N at 1.02 Å, facing 1 O at 1.89 Å (N–H···O 155°)", "H13": "1 O at 1.01 Å, facing 1 N at 1.64 Å (O–H···N 148°)", "O1, O2, O5 and O8": "1 H at 0.98 to 1.02 Å and 1 C at 1.33 to 1.36 Å", "O3": "1 C at 1.24 Å", "O4 and O6": "1 N at 1.23 to 1.24 Å", "O7": "2 H at 0.97 Å (105° apart)", "N1": "2 O at 1.23 and 1.24 Å (123° apart) and 1 C at 1.43 Å", "N2": "1 C at 1.29 Å and 1 N at 1.35 Å (C–N–N 121°)", "N3": "1 H at 1.02 Å, 1 N at 1.35 Å and 1 C at 1.37 Å (N–N–C 117°)"}, "lowest_mixture_of_other_formulas": [{"formula": "NH4HCO3", "space_group": "Pccn", "share_of_atoms": 0.658, "formation_energy_eV_per_atom": -0.965, "structure_is_from": "the Materials Project"}, {"formula": "C", "share_of_atoms": 0.289}, {"formula": "C3H3O3N3", "space_group": "C2/c", "share_of_atoms": 0.053, "formation_energy_eV_per_atom": -0.711, "structure_is_from": "the Materials Project"}], "energy_above_that_mixture_meV_per_atom": 308}, "structure": {"cell": {"a": 6.664, "b": 7.973, "c": 13.224, "alpha": 75.32, "beta": 89.46, "gamma": 78.51}, "sites": [["C", "2i", 0.023, 0.0067, 0.1681], ["C", "2i", 0.04, 0.4523, 0.33], ["C", "2i", 0.0459, 0.0615, 0.7337], ["C", "2i", 0.0398, 0.5446, 0.7682], ["C", "2i", 0.0532, 0.9455, 0.3574], ["C", "2i", 0.057, 0.5245, 0.1426], ["C", "2i", 0.1951, 0.0823, 0.1583], ["C", "2i", 0.219, 0.5178, 0.3356], ["C", "2i", 0.2229, 0.0217, 0.3492], ["C", "2i", 0.2354, 0.5893, 0.1487], ["C", "2i", 0.2679, 0.1489, 0.0556], ["C", "2i", 0.2955, 0.0907, 0.2509], ["C", "2i", 0.3175, 0.5864, 0.2464], ["C", "2i", 0.3232, 0.6542, 0.0474], ["H", "2i", -0.0055, 0.526, 0.0674], ["H", "2i", 0.0027, 0.1108, 0.567], ["H", "2i", 0.058, 0.9985, 0.9011], ["H", "2i", 0.1654, 0.669, 0.5889], ["H", "2i", 0.1849, 0.1409, 0.9868], ["H", "2i", 0.2024, 0.484, 0.4846], ["H", "2i", 0.2349, 0.623, 0.8416], ["H", "2i", 0.3041, 0.0262, 0.4187], ["H", "2i", 0.4022, 0.7708, 0.6388], ["H", "2i", 0.4549, 0.6348, 0.2564], ["H", "2i", 0.4638, 0.6833, 0.5487], ["H", "2i", 0.4386, 0.2631, 0.8878], ["H", "2i", 0.49, 0.2037, 0.1698], ["O", "2i", 0.0451, 0.6126, 0.58], ["O", "2i", 0.2103, 0.6115, 0.7706], ["O", "2i", 0.2447, 0.6473, 0.9645], ["O", "2i", 0.2779, 0.2112, 0.6397], ["O", "2i", 0.3016, 0.5094, 0.431], ["O", "2i", 0.3026, 0.1485, 0.8091], ["O", "2i", 0.3543, 0.765, 0.571], ["O", "2i", 0.4589, 0.1646, 0.2461], ["N", "2i", 0.2185, 0.1459, 0.7261], ["N", "2i", 0.4299, 0.2156, 0.0481], ["N", "2i", 0.4942, 0.7249, 0.046]], "relaxed_in": "r²SCAN+rVV10", "before_relaxation": {"source": "a measured one from the Crystallography Open Database", "space_group": "P-1", "cell": {"a": 7.01, "b": 7.838, "c": 13.295, "alpha": 75.6, "beta": 88.83, "gamma": 81.93}, "sites": [["C", "2i", 0.0277, 0.0064, 0.167], ["C", "2i", 0.0338, 0.4527, 0.3279], ["C", "2i", 0.044, 0.0639, 0.7363], ["C", "2i", 0.0437, 0.5389, 0.7693], ["C", "2i", 0.0492, 0.9379, 0.3548], ["C", "2i", 0.0542, 0.5294, 0.142], ["C", "2i", 0.198, 0.0805, 0.1593], ["C", "2i", 0.2118, 0.5124, 0.3336], ["C", "2i", 0.2175, 0.0116, 0.3482], ["C", "2i", 0.2313, 0.5885, 0.148], ["C", "2i", 0.2744, 0.1509, 0.0567], ["C", "2i", 0.2933, 0.0835, 0.2515], ["C", "2i", 0.3112, 0.5802, 0.2448], ["C", "2i", 0.3206, 0.6559, 0.0461], ["H", "2i", 0.0002, 0.5363, 0.076], ["H", "2i", 0.0027, 0.111, 0.5794], ["H", "2i", 0.0392, 0.9958, 0.894], ["H", "2i", 0.151, 0.658, 0.5912], ["H", "2i", 0.2075, 0.1485, 0.9957], ["H", "2i", 0.211, 0.48, 0.4744], ["H", "2i", 0.228, 0.617, 0.8308], ["H", "2i", 0.2824, 0.0136, 0.4099], ["H", "2i", 0.408, 0.778, 0.626], ["H", "2i", 0.4317, 0.6202, 0.2496], ["H", "2i", 0.452, 0.691, 0.5523], ["H", "2i", 0.453, 0.269, 0.8981], ["H", "2i", 0.482, 0.191, 0.1866], ["O", "2i", 0.0529, 0.6126, 0.5813], ["O", "2i", 0.2163, 0.6, 0.7714], ["O", "2i", 0.2428, 0.6538, 0.9643], ["O", "2i", 0.2808, 0.2138, 0.6453], ["O", "2i", 0.2933, 0.499, 0.4284], ["O", "2i", 0.2979, 0.1454, 0.8134], ["O", "2i", 0.3672, 0.7641, 0.5698], ["O", "2i", 0.4579, 0.1542, 0.2497], ["N", "2i", 0.2186, 0.1463, 0.7306], ["N", "2i", 0.4335, 0.216, 0.0501], ["N", "2i", 0.4901, 0.7212, 0.0454]]}}, "measured": ["Measured at 123 K: a = 7.010 Å, b = 7.838 Å, c = 13.295 Å, α = 75.60°, β = 88.83° and γ = 81.93° (Acta Crystallographica E, 2009; COD 2221532). The relaxed volume is 5.0% smaller. In the measured cell, the relaxed fractional coordinates put every atom but H within 0.12 Å of its measured place, and every H within 0.25 Å. A measured place of H is often rough, above all where it was found with X-rays, which hardly see H and put it too near the atom that it is bonded to."], "notes_on_the_results": {"notes": ["DFT reaches this structure both by itself and after a learned potential has taken the relaxation's first steps. No distortion of lower symmetry was looked for, except any that an order of spins or orbitals brings, so the crystal may be unstable against one.", "Its volume ends 5% smaller than in the measured structure from which it began. The calculation leaves out thermal and zero-point expansion.", "The strongest bonds, judged by their lengths, form separate C₁₄H₁₁O₇N₃ and H₂O groups, and the shortest contact between those is H–O at 1.58 Å. Between atoms other than H it is O–O at 2.58 Å.", "No moments survive from a start with parallel spins.", "The band gap is indirect, from the zone-boundary point k = (0, 0.5, 0) to the zone-boundary point k = (0, 0, 0.5). The least direct gap lies at the zone-boundary point k = (0, 0.5, 0). Here k is in the reciprocal axes of the conventional cell.", "In our tests on crystals of molecules, so narrow a gap in r²SCAN+rVV10 was typically 25 to 40% narrower than HSE06's, which may itself be too narrow."]}, "run_times": {"relaxation_and_ground_state": ["The learned potential PET-MAD, first guess at the structure, which DFT may not use (76 atoms): 71 s on 4 vCPUs (AMD EPYC).", "r²SCAN+rVV10 single point, 2 runs (76 atoms, 18 k-points, spin-polarised): 34 to 37 s each on 16 vCPUs (Intel Xeon).", "r²SCAN+rVV10 relaxation, 5 runs (76 atoms): from 16 s (18 k-points, 2 steps) to 88 s (18 k-points, 16 steps) on 16 vCPUs (Intel Xeon), summing to 3.1 min.", "r²SCAN+rVV10 single point with band energies, 3 runs (76 atoms, 18 k-points): from 18 s (bands at 15 k-points) to 55 s (bands at 88 k-points) on 16 vCPUs, summing to 97 s.", "Together these used 99 vCPU-minutes."]}}